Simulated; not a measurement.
{"formula": "Ni2Ru2Ir", "space_group": "P2_1/m", "property": "electric field gradients and quadrupole couplings", "method": {"name": "r²SCAN", "program": "our DFT code", "known_error": "These runs use's own PAW data, which differ from the ground state's."}, "notes": ["The gradients are for atoms at rest. Vzz is the tensor's principal value of largest size. A coupling is the size of eQVzz/h, for the isotope's tabulated quadrupole moment Q (Stone, IAEA, INDC(NDS)-0833, 2021). A site's number counts its element's sites in the structure's order.", "Spin–orbit coupling is left out, which can move the gradients at and beside Ir. In our tests it moved some heavy elements' by next to nothing, and Bi's in Bi₂Se₃ by over half."], "values": {"sites": {"Ni1": {"Vzz_1e21_V_per_m2": 1.44, "asymmetry": 0.7, "isotope": "61Ni", "quadrupole_coupling_size_MHz": 5.63, "highest_NQR_line_MHz": 3.04}, "Ni2": {"Vzz_1e21_V_per_m2": 2.72, "asymmetry": 0.3, "isotope": "61Ni", "quadrupole_coupling_size_MHz": 10.6, "highest_NQR_line_MHz": 5.4}, "Ru1": {"Vzz_1e21_V_per_m2": 1.75, "asymmetry": 0.17, "isotope": "101Ru", "quadrupole_coupling_size_MHz": 19.5, "highest_NQR_line_MHz": 5.81}, "Ru2": {"Vzz_1e21_V_per_m2": 1.58, "asymmetry": 0.28, "isotope": "101Ru", "quadrupole_coupling_size_MHz": 17.6, "highest_NQR_line_MHz": 5.19}, "Ir": {"Vzz_1e21_V_per_m2": 3.1, "asymmetry": 0.35, "Vzz_axis": "along its bonds to Ni and Ru", "isotope": "191Ir", "quadrupole_coupling_size_MHz": 61.1, "highest_NQR_line_MHz": 31.2}}}, "structure": {"cell": {"a": 4.53, "b": 4.218, "c": 6.907, "beta": 108.46}, "sites": [["Ni", "2e", 0.0644, 0.25, 0.2923], ["Ni", "2e", 0.8715, 0.25, 0.9062], ["Ru", "2e", 0.459, 0.25, 0.0998], ["Ru", "2e", 0.6731, 0.25, 0.5112], ["Ir", "2e", 0.2563, 0.25, 0.7025]], "relaxed_in": "r²SCAN", "starting_structure": "a calculated one from the Alexandria database"}, "ground_state": {"method": "r²SCAN", "program": "our DFT code", "energy_above_hull_meV_per_atom": 93, "magnetic_order": "none"}, "notes_on_the_results": {"notes": ["By Löwdin's projections in our DFT code, Ir's d orbitals hold 7.83 electrons, and dxy + dx²−y² − (dxz + dyz)/2 − dz² is +0.01, with z along the axis of Vzz. These counts move charge from anions to cations, so they compare only between sites with like neighbours, and to about 0.03 electron. A positive imbalance makes Vzz more positive, but uneven p orbitals, which aren't counted, often outweigh it.", "The gradient at Ir is less sure than the known error says.", "The gradient at Ni1 and Ni2 is less sure than the known error says. In our repeats of gradients over 0.3 × 10²¹ V/m² that passed our other checks, our DFT code's and VASP's sizes differed by over a quarter at 17 of 48 sites of Ni, against 4% of the sites of most other elements.", "At Ni1, Ni2, Ru1 and Ru2, a coarser mesh of k-points may change the gradient by up to a quarter, or by 0.04 × 10²¹ V/m² where it is small."]}, "run_times": {"this_property": ["Our DFT code, r²SCAN single point with electric field gradients (10 atoms, 3,042 k-points): 50 s on 16 vCPUs (Intel Xeon).", "Our DFT code, r²SCAN single point with electric field gradients on a coarser k-mesh as a check (10 atoms, 1,500 k-points): 74 s on 4 vCPUs (Intel Xeon).", "Our DFT code, r²SCAN single point (10 atoms, 704 k-points): 38 s on 16 vCPUs (Intel Xeon).", "Together these used 28 vCPU-minutes."]}}